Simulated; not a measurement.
{"formula": "HfTe3O8", "space_group": "Ia-3", "property": "core-level binding energy in X-ray photoemission", "of": {"line": "Te 3d5/2"}, "method": {"name": "HSE06 without the valence electrons' spin–orbit coupling, with a core electron taken out of one atom in a supercell of 48 atoms, and the valence electrons relaxed (ΔSCF)", "program": "dft", "known_error": "In our tests without moments, this calculation in HSE06 put 15 measured lines of elements past Ti too low by 0.4 to 2.8 eV, so only differences between one element's crystals should be set against measurements."}, "notes": ["The hole leaves the supercell charged. The DFT code adds 0.54 eV for its periodic images, with the electrons' permittivity of 4.3 that it gives in r²SCAN.", "Counted from the valence band's top, an energy tells as much of that top as of the atom's charge, and a spectrum that is counted from the Fermi level would lie higher.", "The energies are the calculation's own, with no measured line to set their scale. In the supercell, the DFT code's search for a lower state of the electrons was off. Satellites, vibrations and surfaces are left out.", "The remaining notes are on the crystal's structure and ground state.", "The gap in r²SCAN is typically 20 to 30% too narrow, by our tests.", "With spin–orbit coupling a gap in r²SCAN is usually too narrow, so it needn't be nearer the real one than the gap without."], "caution": "The crystal's structure or ground state is in some doubt; see the notes after the results.", "values": {"binding_energy_from_the_valence_band_top_eV": 570.61, "counted_from": "the valence band's top"}, "structure": {"cell": {"a": 11.356}, "sites": [["Hf", "8a", 0, 0, 0], ["Te", "24d", 0.203, 0, 0.25], ["O", "16c", 0.1671, 0.1671, 0.1671], ["O", "48e", 0.0635, 0.139, 0.5989]], "relaxed_in": "r²SCAN", "starting_structure": "a measured one from the Crystallography Open Database"}, "ground_state": {"method": "r²SCAN", "program": "dft", "energy_above_hull_meV_per_atom": 0, "magnetic_order": "none"}, "notes_on_the_results": {"notes": ["The same calculation in plain r²SCAN gives 573.69 eV. Part of that difference is the core's own, and alike in all of the element's crystals.", "The remaining notes are on the crystal's structure and ground state.", "The ground state's band edges weren't searched for again with spin–orbit coupling, so its gap with that may be too wide."]}, "run_times": {"this_property": ["HSE06 single point (48 atoms, 2×2×2 k-mesh): 32 s on 16 vCPUs (AMD EPYC).", "r²SCAN DFPT permittivity and Born charges with their ground state (48 atoms, 3×3×3 k-mesh, further k-points of its own for the field's response): 27 s on 16 vCPUs (AMD EPYC).", "pydefect, image-charge correction: 2 s on 4 vCPUs (AMD EPYC).", "HSE06 ΔSCF core-level binding energy from a ground state and a spin-polarised core-hole run (48 atoms, 2×2×2 k-mesh): 9.7 min on 32 vCPUs (AMD EPYC).", "r²SCAN single point (48 atoms, 2×2×2 k-mesh): 14 s on 4 vCPUs (AMD EPYC).", "r²SCAN ΔSCF core-level binding energy from a ground state and a spin-polarised core-hole run (48 atoms, 2×2×2 k-mesh): 54 s on 16 vCPUs (AMD EPYC).", "Together these used 5.7 vCPU-hours."]}}